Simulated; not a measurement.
{"formula": "Y3IrSn2", "space_group": "Pnma", "property": "Mössbauer parameters", "of": {"nucleus": "119Sn"}, "method": {"name": "r²SCAN", "program": "dft", "known_error": "In our tests its isomer shifts missed 27 measured ones by 0.12 mm/s on average, and its splittings were typically a quarter off, and too large for tin(II)."}, "notes": ["The parameters are for atoms at rest. Velocities are for the γ ray of 23.87 keV. The splitting has the sign of eQVzz, for the excited level's tabulated quadrupole moment Q of −132 mb (Stone, IAEA, INDC(NDS)-0833, 2021). A site's number counts its element's sites in the structure's order.", "The hyperfine field rests on the calculated magnetic order, leaves out its orbital and dipolar parts, and isn't given as a value. At Sb in Pd₂MnSb it was 15% too large (Phys. Rev. C 13, OSTI 7362589).", "The isomer shift is against CaSnO₃ or SnO₂, from the density at the nucleus by a straight line that is fitted to the measured shifts of 27 sites. How well it ranks similar crystals hasn't been tested.", "Spin–orbit coupling is left out, which can move the gradients at and beside Ir and Sn. In our tests it moved some heavy elements' by next to nothing, and Bi's in Bi₂Se₃ by over half.", "The gradients are those of the magnetic state, whose order, uneven filling of the orbitals or slight distortion can give a site a gradient or an asymmetry that the structure's symmetry forbids."], "caution": "The crystal's structure or ground state is in some doubt; see the notes after the results.", "structure": {"cell": {"a": 12.303, "b": 4.379, "c": 11.67}, "sites": [["Y", "4c", 0.0545, 0.25, 0.1315], ["Y", "4c", 0.2408, 0.25, 0.7929], ["Y", "4c", 0.3812, 0.25, 0.0458], ["Ir", "4c", 0.126, 0.25, 0.3708], ["Sn", "4c", 0.0024, 0.25, 0.6921], ["Sn", "4c", 0.3121, 0.25, 0.4997]], "relaxed_in": "r²SCAN", "starting_structure": "a calculated one from the Alexandria database"}, "values": {"sites": {"Sn1": {"isomer_shift_mm_per_s": 1.75, "quadrupole_splitting_mm_per_s": -0.41, "Vzz_1e21_V_per_m2": 4.67, "asymmetry": 0.66, "Vzz_axis": "along b", "contact_hyperfine_field_T": null}, "Sn2": {"isomer_shift_mm_per_s": 1.76, "quadrupole_splitting_mm_per_s": 0.31, "Vzz_1e21_V_per_m2": -3.69, "asymmetry": 0.35, "Vzz_axis": "along a", "contact_hyperfine_field_T": null}}, "mean_isomer_shift_mm_per_s": 1.75}, "ground_state": {"method": "r²SCAN", "program": "dft", "energy_above_hull_meV_per_atom": 2, "magnetic_order": "ferromagnetic", "kind_of_order_is_decided_in_this_method": false}, "notes_on_the_results": {"notes": ["At Sn1 the calculation gives a contact hyperfine field of −0.6 T, counted as positive along the crystal's net spin moment.", "At Sn2 the calculation gives a contact hyperfine field of +0.2 T, counted as positive along the crystal's net spin moment.", "By Löwdin's projections, Sn1's valence shell holds 1.35 s and 3.27 p electrons, of which the p orbital along the axis of Vzz holds 1.03 electrons, and the two across it 1.12 each on average; Sn2's valence shell holds 1.39 s and 3.30 p electrons, of which the p orbital along the axis of Vzz holds 1.12 electrons, and the two across it 1.09 each on average. These counts move charge from anions to cations, so they compare only between sites with like neighbours, and to about 0.03 electron. In our tests an imbalance of under 0.2 electron followed the gradient poorly. In a few test crystals an s electron was worth about +3.6 mm/s of shift, and a p electron −0.4.", "The remaining notes are on the crystal's structure and ground state.", "DFT often gives a metal weak moments that the real one lacks, so this one's may not be real."]}, "run_times": {"this_property": ["r²SCAN single point with electric field gradients, 2 runs (24 atoms, spin-polarised): 77 s (144 k-points) and 4.2 min (320 k-points) on 16 vCPUs.", "r²SCAN single point (24 atoms, 144 k-points, spin-polarised): 95 s on 16 vCPUs (AMD EPYC).", "Together these used 1.9 vCPU-hours."]}}